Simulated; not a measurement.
{"formula": "Mg3FeO6", "space_group": "R-3", "property": "orbital make-up of the electronic states", "method": {"name": "r²SCAN+U (U = 2.5 eV on Fe), with Löwdin's projections of the states", "program": "our DFT code", "known_error": "In our tests on eleven compounds of Cr to Ni, VASP's U, which acts on other orbitals than our DFT code's, gave the d states 1 to 9 points more of the valence edge, in one made the lowest empty state another band's, and moved the d states' centre up by up to 0.4 eV and the anion's p down by up to 0.6 in the five where those were compared, while another choice of orbitals often changes a share by 10 to 60% of itself."}, "notes": ["Our DFT code projects the states on free atoms' orbitals, made orthogonal by Löwdin's method, and our own script averages over energy, so counts and shares are approximate.", "A shell's centre is the mean energy of the middle 80% of its filled states, over all its element's atoms, and its marks are the means around their 10% and 90% points. Its count includes its share of the bonds, so a formally empty shell has one too.", "What a shell has below the lowest energy that is counted, as in the 2s bands of N, O and F, is left out, so its count can be short.", "Energies are from the Fermi level, and states are counted down to −12 eV. A shell may have gaps between its marks, so its centre is a mean and needn't be a level. Weight in a distant band can pull a mark far out, and the centre too.", "The U lowers the filled states of the shell that it acts on and raises the empty ones, so these figures depend on its size.", "Densities of states are of both spins, and are converged to about 5%, except beside narrow peaks and in dips. Those at the Fermi level are averaged over about 0.1 eV, so beside a steep edge they take in its tail.", "The rest of the states lies in shells that aren't named, such as most elements' outer s, or in no orbital, as between the atoms. Most metals' empty p shells aren't projected on, so their neighbours' counts and shares take in part of that weight.", "The remaining notes are on the crystal's structure and ground state.", "r²SCAN+U can choose the wrong magnetic order, or give one to a crystal that really has none."], "caution": "The crystal's structure or ground state is in some doubt; see the notes after the results.", "values": {"filled_shells": {"Fe 3d": {"electrons_per_atom": 5.6, "centre_eV": -5.26, "lower_mark_eV": -6.7, "upper_mark_eV": -2.2}, "O 2p": {"electrons_per_atom": 5.1, "centre_eV": -2.13, "lower_mark_eV": -4.6, "upper_mark_eV": -0.4}}, "states_at_the_fermi_level_per_eV_per_atom": 0.56, "mean_states_per_eV_per_atom_in_ranges_from_the_fermi_level": {"−1.5 to 0 eV": 0.89, "−0.3 to 0 eV": 0.64, "0 to 0.3 eV": 0.29, "0 to 1.5 eV": 0.066}, "shares_at_the_fermi_level_percent": {"O 2p": 98, "Fe 3d": 1, "the rest": 2}, "states_at_the_fermi_level_per_eV_per_atom_of_its_element": {"Fe 3d": 0.042, "O 2p": 0.92}}, "structure": {"cell": {"a": 8.449, "c": 9.957}, "sites": [["Mg", "18f", 0.0418, 0.2657, 0.2028], ["Fe", "3a", 0, 0, 0], ["Fe", "3b", 0, 0, 0.5], ["O", "18f", 0.0275, 0.1969, 0.4005], ["O", "18f", 0.0276, 0.1854, 0.8884]], "relaxed_in": "r²SCAN+U (U = 2.5 eV on Fe)", "starting_structure": "a calculated one from the Open Quantum Materials Database"}, "ground_state": {"method": "r²SCAN+U", "program": "our DFT code", "energy_above_hull_meV_per_atom": 186, "magnetic_order": "ferromagnetic"}, "notes_on_the_results": {"notes": ["Within 1.5 eV of the Fermi level the density of states, per eV and atom and averaged over about 0.1 eV, is highest (1.24) at −0.50 eV. It stays above half of that from −1.93 to −0.33 eV, which reaches beyond those 1.5 eV. Unaveraged, it is under 0.002, as in a gap or a very light band, from about +0.37 to +1.67 eV.", "The remaining notes are on the crystal's structure and ground state.", "The gap depends on the magnetic order: on the k-points of the final runs in r²SCAN+U, an order with opposed spins at +5.6 meV per Fe has a gap of about 0.3 eV, where the given order has none.", "The Fe ions lie on a symmetry axis and, by a rough count from the net moment, may have their d level partly filled. Uniform strains that split it led to no clearly lower state, but no run started from a Jahn–Teller distortion that alternates from ion to ion. So r²SCAN+U could have missed a gap that needs such a distortion, or an order of the orbitals or charges.", "The electrons with a U may settle in several states, and this is the lowest that a search found in this cell.", "The crystal comes out as a metal with its U, which suits insulators: a U favours moments, and an order of charges or orbitals that would open a gap can be missed."]}, "run_times": {"this_property": ["Our DFT code, r²SCAN+U single point with density of states (20 atoms, 6×6×6 k-mesh, 11×11×11 k-mesh for the density of states, spin-polarised): 64 s on 16 vCPUs (AMD EPYC)."]}}